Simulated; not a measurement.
{"material": "amorphous SiO₂/largely crystalline HfO₂ with an oxide layer of 75% Yb and 25% Be", "family": "dipole layers between amorphous silica and largely crystalline hafnia", "design": {"dopant": "Be", "codopant": "Yb", "share": 75}, "added_cations_1e14_per_cm2": {"Be": 1.81, "Yb": 5.44}, "method": "Learned potentials made this structure. NEP89 quenched the two films, and PET-MAD relaxed them, and then, with every mass set to 25 u, melted the middle of the stack at 5000 K, held it at 3200 K for 4.5 ps, cooled it to 1400 K in 9 ps and then to 100 K, and relaxed it. r²SCAN in VASP at 420 eV (PAW, Γ point, dipole correction) then relaxed it for up to 12 steps, towards 0.12 eV/Å. Atoms tagged 0 stayed where the potentials put them, and those tagged 2 moved as one body. A threshold shift is the vacuum step of a blank, which is the same stack with a layer of HfO₂, less this stack's. The learned potential is poor for open 4f shells, so it melted Lu in place of Yb, and only the DFT relaxation tells the two apart. There Yb is trivalent, with its 4f electrons held in the core, so their levels are left out of the gap. Our DFT code has no PAW file of Eu, Gd or Yb with 4f in the core, so VASP calculated these cells. The undoped ones are our DFT code's.", "check_against_measurements": "This method missed its check: for six elements, differences between mean shifts were 0.32 V off, where 0.25 was allowed and predicting no change gives 0.44. That supports a large change's direction, and not its size. The other quantities are unchecked. No measured shift was compared for Be. No measured shift was compared for Yb.", "limits": "There is no silicon channel, gate metal or fixed charge, and the layer was put at the interface by hand. The potentials have no explicit long-range electrostatics. PET-MAD's energies favour large dipoles more than r²SCAN's do, so it probably exaggerates differences between layers. The slab's free faces can set its gap. The melt's height is fixed by an assumed volume for each oxide, which the added thickness mostly repeats.", "note": "This is one small glass. Its step scatters from glass to glass by 0.6 to 1.2 V, depending on the layer, so only the mean of many is a prediction. A state's shares are of its weight inside VASP's PAW spheres, and another division would give other shares.", "zero_of_the_shifts": "The blank only adds HfO₂ to HfO₂, which should shift nothing, yet its vacuum step lies 0.26 ± 0.05 V from that of the stack with no layer, for an unknown cause. So the zero of these shifts is unsure by about that much, and those from the blank were mostly more negative than the measured ones.", "threshold_shift_of_all_cells_V": {"mean": -0.31, "standard_error": 0.082, "cells": 125, "mean_from_the_stack_with_no_layer": -0.051}, "r2SCAN": {"vacuum_step_hafnia_less_silica_eV": -2.495, "slab_gap_eV": 3.792, "highest_filled_state_shares": {"O": 0.95, "Si": 0.0, "Hf": 0.0, "Yb": 0.03, "Be": 0.01}, "lowest_empty_state_shares": {"O": 0.14, "Si": 0.0, "Hf": 0.86, "Yb": 0.0, "Be": 0.0}, "threshold_shift_V": 0.815, "largest_force_left_eV_per_angstrom": 0.203, "dopants": {"Be": {"effective_coordination_number": 2.61, "oxygen_bond_angstrom": 1.511, "share_of_its_oxygens_on_Si": 1.0, "share_of_its_oxygens_on_Hf": 0.2}, "Yb": {"effective_coordination_number": 4.96, "oxygen_bond_angstrom": 2.19, "share_of_its_oxygens_on_Si": 0.36, "share_of_its_oxygens_on_Hf": 0.64}}, "Si_O_Si_bridges": 41, "oxygens_on_one_Si": 14, "O_O_bonds": 0}, "structure_from_the_learned_potentials": {"cell_angstrom": [10.5, 10.5, 29.0], "elements": "O O Si O O Si O Si Si O O O Si O O O O O O O O O O Si O O O O O Si Si O Si Si O O O O Si O O O O Si Si O Si Si Si O O Si Si O Si O O O Si O O O Si O Si O O Si O O O Si O O Hf O O O Hf O Hf O O O O O O Hf O O Hf O O O O O Hf O Hf O Hf O Hf O Hf Hf O Hf Hf Hf O Hf O O Hf O O Hf O Hf O Hf O O O O O O O O Hf Hf O Hf O O O O Hf O Hf O O O O Yb O Yb O O O Yb Yb Yb O O O Be Yb O O O Be", "tags": "1011100100000111101111000110011001011110001000101000001011010010000110101212212112111221121111211222112222122221212121221122122111121112222112121111111111111111111", "positions_angstrom": [[6.996, 7.608, 11.775], [4.267, 9.809, 8.875], [2.408, 2.903, 10.626], [9.995, 3.168, 13.725], [1.068, 2.766, 11.543], [1.011, 0.326, 6.828], [6.202, 9.382, 6.954], [8.24, 0.447, 12.073], [4.406, 6.244, 7.296], [1.91, 1.123, 5.726], [3.037, 5.492, 7.687], [6.726, 3.792, 5.267], [10.164, 8.204, 6.715], [1.138, 6.68, 10.085], [9.714, 1.134, 12.022], [0.893, 4.293, 15.742], [8.925, 3.568, 11.39], [7.624, 4.59, 7.685], [8.836, 1.261, 16.204], [8.228, 6.499, 13.944], [3.51, 3.55, 11.577], [2.924, 1.502, 9.959], [8.337, 10.475, 7.945], [10.288, 6.881, 9.256], [7.386, 8.302, 8.993], [1.931, 3.891, 9.42], [8.321, 9.666, 11.079], [5.408, 3.419, 7.548], [9.9, 5.67, 8.25], [2.319, 9.346, 12.25], [6.952, 7.246, 13.376], [10.489, 1.35, 7.533], [3.357, 1.663, 6.253], [1.443, 6.656, 11.695], [8.288, 2.269, 6.613], [2.957, 6.199, 11.89], [1.221, 8.153, 12.365], [5.558, 6.414, 13.626], [7.923, 8.187, 10.556], [9.252, 4.658, 5.763], [2.946, 2.609, 7.534], [0.332, 9.541, 6.102], [6.539, 8.49, 14.411], [2.288, 4.052, 7.862], [7.985, 3.82, 6.295], [8.599, 2.178, 9.249], [7.797, 2.79, 10.506], [4.647, 9.438, 7.334], [2.842, 10.48, 9.393], [0.233, 6.815, 6.08], [1.908, 10.267, 8.052], [6.268, 4.406, 8.538], [8.918, 1.454, 7.851], [4.84, 5.424, 5.93], [3.908, 3.496, 14.947], [10.433, 8.205, 8.329], [3.326, 2.082, 14.543], [6.612, 3.788, 9.99], [7.622, 9.087, 7.608], [9.143, 7.14, 10.387], [4.16, 0.255, 6.481], [5.475, 5.844, 8.505], [10.1, 2.697, 12.138], [4.175, 7.852, 7.087], [10.364, 5.351, 6.718], [8.543, 8.26, 6.555], [1.026, 4.237, 6.861], [2.48, 0.664, 14.691], [3.5, 10.198, 15.514], [4.233, 2.712, 5.337], [7.215, 1.56, 11.392], [5.255, 3.833, 5.952], [3.634, 7.314, 16.292], [6.672, 0.7, 23.673], [6.779, 2.364, 19.652], [6.676, 4.2, 23.683], [1.421, 0.698, 23.674], [0.405, 9.221, 18.068], [2.717, 9.441, 23.304], [2.972, 5.816, 18.139], [6.895, 5.97, 19.549], [9.442, 2.448, 21.914], [2.789, 4.177, 19.933], [0.438, 6.046, 17.951], [1.186, 1.078, 15.596], [9.114, 7.7, 23.726], [6.72, 5.947, 21.721], [4.21, 4.109, 18.441], [8.041, 3.995, 19.394], [6.717, 9.45, 21.716], [1.66, 5.915, 19.678], [0.691, 0.688, 19.934], [5.476, 5.875, 18.169], [5.828, 2.751, 17.872], [6.722, 2.457, 21.719], [3.567, 4.041, 16.431], [9.545, 4.432, 18.131], [1.469, 5.944, 21.721], [2.719, 2.444, 23.307], [6.673, 7.701, 23.675], [9.492, 7.731, 18.404], [3.193, 9.578, 18.417], [7.969, 9.447, 23.3], [4.189, 9.443, 21.914], [0.055, 0.698, 22.2], [7.97, 2.446, 23.304], [5.647, 9.175, 17.854], [7.97, 5.947, 23.306], [2.718, 5.942, 23.309], [0.054, 7.697, 22.2], [3.862, 7.694, 23.731], [6.861, 9.466, 19.438], [3.867, 4.193, 23.733], [2.831, 7.588, 19.854], [5.303, 7.695, 22.204], [0.276, 7.627, 20.072], [4.192, 5.945, 21.921], [10.379, 2.573, 15.596], [1.421, 7.694, 23.676], [0.058, 4.198, 22.204], [0.25, 4.257, 19.985], [1.67, 9.283, 19.606], [9.114, 0.695, 23.725], [9.441, 9.448, 21.908], [8.791, 3.853, 16.366], [3.862, 0.689, 23.727], [1.472, 2.454, 21.72], [5.553, 4.15, 20.094], [3.17, 2.157, 18.455], [8.332, 6.1, 18.023], [4.228, 7.669, 18.289], [5.308, 4.197, 22.208], [1.955, 0.121, 13.259], [1.543, 2.556, 19.546], [0.156, 2.585, 17.958], [4.194, 2.447, 21.92], [1.468, 9.445, 21.717], [9.117, 4.195, 23.727], [5.303, 0.695, 22.201], [5.571, 7.709, 20.016], [2.05, 5.889, 16.25], [1.425, 4.197, 23.682], [8.343, 9.258, 17.652], [9.442, 5.947, 21.917], [3.549, 4.763, 13.967], [9.721, 0.516, 18.047], [8.069, 0.814, 19.347], [10.055, 5.591, 14.205], [8.071, 7.814, 19.83], [2.278, 9.687, 10.666], [0.813, 6.93, 15.276], [4.412, 8.343, 14.564], [6.97, 2.67, 16.033], [7.562, 9.996, 15.508], [7.904, 0.203, 13.607], [5.56, 3.716, 14.748], [3.759, 8.895, 12.76], [3.262, 4.824, 12.332], [4.409, 0.538, 17.423], [6.062, 0.795, 16.032], [0.454, 5.628, 12.434], [5.58, 0.664, 19.984], [5.143, 5.073, 13.998]]}, "structure_after_r2SCAN": {"cell_angstrom": [10.5, 10.5, 29.0], "elements": "O O Si O O Si O Si Si O O O Si O O O O O O O O O O Si O O O O O Si Si O Si Si O O O O Si O O O O Si Si O Si Si Si O O Si Si O Si O O O Si O O O Si O Si O O Si O O O Si O O Hf O O O Hf O Hf O O O O O O Hf O O Hf O O O O O Hf O Hf O Hf O Hf O Hf Hf O Hf Hf Hf O Hf O O Hf O O Hf O Hf O Hf O O O O O O O O Hf Hf O Hf O O O O Hf O Hf O O O O Yb O Yb O O O Yb Yb Yb O O O Be Yb O O O Be", "tags": "1011100100000111101111000110011001011110001000101000001011010010000110101212212112111221121111211222112222122221212121221122122111121112222112121111111111111111111", "positions_angstrom": [[6.907, 6.97, 11.458], [4.267, 9.809, 8.875], [2.282, 2.735, 10.543], [10.114, 2.628, 13.567], [0.86, 2.321, 11.204], [1.011, 0.326, 6.828], [6.202, 9.382, 6.954], [7.853, 0.312, 12.058], [4.406, 6.244, 7.296], [1.91, 1.123, 5.726], [3.037, 5.492, 7.687], [6.726, 3.792, 5.267], [10.164, 8.204, 6.715], [1.149, 6.537, 10.079], [9.413, 0.762, 11.883], [0.996, 3.59, 15.509], [8.786, 3.297, 11.509], [7.624, 4.59, 7.685], [9.085, 0.366, 15.754], [8.288, 6.102, 13.722], [3.25, 3.381, 11.627], [2.986, 1.41, 9.937], [8.337, 10.475, 7.945], [10.288, 6.881, 9.256], [7.386, 8.302, 8.993], [1.912, 3.839, 9.412], [7.795, 9.347, 11.397], [5.408, 3.419, 7.548], [9.9, 5.67, 8.25], [2.165, 9.13, 12.045], [6.956, 6.672, 13.062], [10.489, 1.35, 7.533], [3.357, 1.663, 6.253], [1.393, 6.411, 11.697], [8.288, 2.269, 6.613], [2.912, 6.075, 12.228], [1.118, 7.908, 12.294], [5.633, 5.747, 13.346], [7.796, 7.981, 10.53], [9.252, 4.658, 5.763], [2.946, 2.609, 7.534], [0.332, 9.541, 6.102], [6.442, 8.001, 13.91], [2.288, 4.052, 7.862], [7.985, 3.82, 6.295], [8.599, 2.178, 9.249], [7.684, 2.683, 10.471], [4.647, 9.438, 7.334], [2.822, 10.41, 9.374], [0.233, 6.815, 6.08], [1.908, 10.267, 8.052], [6.268, 4.406, 8.538], [8.918, 1.454, 7.851], [4.84, 5.424, 5.93], [4.025, 2.769, 14.627], [10.433, 8.205, 8.329], [3.512, 1.402, 14.041], [6.581, 3.775, 9.992], [7.622, 9.087, 7.608], [9.203, 7.2, 10.41], [4.16, 0.255, 6.481], [5.475, 5.844, 8.505], [9.988, 2.268, 11.985], [4.175, 7.852, 7.087], [10.364, 5.351, 6.718], [8.543, 8.26, 6.555], [1.026, 4.237, 6.861], [2.607, 0.081, 14.48], [3.62, 9.514, 15.152], [4.233, 2.712, 5.337], [6.975, 1.417, 11.21], [5.255, 3.833, 5.952], [3.777, 6.612, 15.837], [6.737, -0.135, 23.227], [6.84, 1.554, 19.192], [6.74, 3.364, 23.237], [1.486, -0.137, 23.228], [0.448, 8.367, 17.661], [2.781, 8.605, 22.859], [2.956, 5.007, 17.629], [6.911, 5.159, 19.131], [9.507, 1.613, 21.468], [2.82, 3.399, 19.481], [0.336, 5.229, 17.67], [1.524, 0.56, 15.591], [9.178, 6.865, 23.28], [6.785, 5.111, 21.276], [4.282, 3.292, 18.056], [8.077, 3.207, 19.084], [6.782, 8.614, 21.27], [1.684, 5.098, 19.221], [0.753, -0.144, 19.505], [5.472, 5.055, 17.774], [5.913, 1.999, 17.462], [6.786, 1.621, 21.274], [3.666, 3.056, 16.142], [9.546, 3.627, 17.817], [1.534, 5.109, 21.276], [2.784, 1.608, 22.862], [6.738, 6.866, 23.229], [9.534, 6.886, 18.012], [3.247, 8.752, 18.014], [8.033, 8.611, 22.854], [4.254, 8.607, 21.468], [0.12, -0.138, 21.754], [8.034, 1.611, 22.858], [5.708, 8.307, 17.492], [8.034, 5.112, 22.861], [2.782, 5.106, 22.863], [0.119, 6.862, 21.755], [3.927, 6.859, 23.286], [6.933, 8.649, 19.016], [3.932, 3.357, 23.288], [2.868, 6.742, 19.391], [5.368, 6.859, 21.758], [0.324, 6.83, 19.671], [4.256, 5.109, 21.475], [10.542, 1.852, 15.377], [1.486, 6.858, 23.231], [0.123, 3.362, 21.758], [0.301, 3.421, 19.603], [1.72, 8.445, 19.175], [9.178, -0.141, 23.279], [9.505, 8.613, 21.462], [8.833, 2.996, 16.042], [3.926, -0.146, 23.281], [1.536, 1.618, 21.274], [5.597, 3.324, 19.689], [3.27, 1.301, 18.19], [8.307, 5.279, 17.622], [4.278, 6.86, 17.852], [5.373, 3.361, 21.762], [1.722, -0.247, 13.161], [1.609, 1.738, 19.146], [0.176, 1.799, 17.607], [4.259, 1.611, 21.474], [1.532, 8.61, 21.272], [9.182, 3.36, 23.282], [5.368, -0.141, 21.756], [5.616, 6.866, 19.608], [2.298, 5.128, 15.708], [1.489, 3.361, 23.236], [8.391, 8.439, 17.241], [9.506, 5.112, 21.472], [3.571, 4.263, 13.988], [9.805, -0.32, 17.658], [8.119, 0.0, 18.913], [10.019, 4.941, 14.039], [8.118, 6.994, 19.424], [2.042, 9.587, 10.511], [0.876, 6.2, 15.056], [4.285, 7.659, 13.962], [7.134, 1.742, 15.405], [7.638, 9.194, 15.21], [7.457, 0.352, 13.629], [5.639, 3.043, 14.358], [3.679, 8.782, 12.395], [3.158, 4.61, 12.418], [4.513, -0.256, 17.174], [6.264, -0.055, 15.974], [0.477, 5.237, 12.298], [5.633, -0.164, 19.525], [5.252, 4.46, 13.847]]}, "run_times": ["melt and quench of 2 cells with the learned potential PET-MAD, 64 runs (163 atoms): 3,358 to 9,322 s each on 4 vCPUs (AMD EPYC).", "r²SCAN relaxation in VASP, 128 runs (163 atoms): 1,114 to 22,033 s each on 16 vCPUs (AMD EPYC, Intel Xeon).", "HSE06 single point in VASP, 4 runs (163 atoms): 1,211 to 2,397 s each on 16 vCPUs (AMD EPYC, Intel Xeon)."]}